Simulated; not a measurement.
{"property": "migration barrier of a dopant or an impurity", "host": "CdTe", "host_structure": "zinc-blende", "guest": "P", "defect": "interstitial P", "charge": 1, "unpaired_electrons": 0, "choice_of_charge": "A rough first look in r²SCAN tried the charges +3, +1, 0 and −1. This one was taken as the lowest of those over part of the gap. It needn't be the stable one at a given Fermi level.", "definition": "The highest point of the lowest path that was found on which the guest can travel without end in at least one direction, counted from the defect's lowest form (a form is a relaxed local minimum), at a fixed charge and spin. As for diffusion in equilibrium, the path needn't pass through that form, though a guest that starts there has to get out of it first. The guest may take a host atom's site while that atom stays beside it (within 3.3 Å for the lowest form, unless the path has a lower one, and about 4.7 Å on the way, or 0.3 Å more in the larger cell). It leaves out the energy to form the defect, and any trapping at others.", "method": "Plane-wave PAW DFT in our DFT code, on the host's r²SCAN lattice, with the supercell fixed and all atoms free. Forms were relaxed from many starts and joined by climbing-image elastic bands, in r²SCAN at 420 eV, in 64 sites with 2×2×2 k-points. The search then went on from its low forms and hops in 128 sites with one mean-value k-point. In all it took 151 relaxations and 108 bands in r²SCAN. r²SCAN's barrier is from single points on the deciding structures, at 520 eV with 2×2×2 k-points. HSE06's adds to each of those the change from r²SCAN to HSE06 in the 64-site cell, where both relaxed the forms and the bands. HSE06 had no search of its own. The barrier has no spin polarisation. Single points at 420 eV, with the searches' k-points, then tested the lowest form and the highest saddle against r²SCAN's triplet and, if that lay under 2.5 eV above, against a start with opposite spins. Warnings about magnetism can come from those. A charged cell has a uniform background, and no correction, which would nearly cancel in a barrier. There is no zero-point, thermal, spin–orbit or added dispersion term.", "known_errors": "Against measured barriers of interstitials, r²SCAN missed 13 in covalent semiconductors, mostly silicon, by 0.11 eV on average (at worst 0.75 too low); 5 of H, Li and He in TiO₂, SnO₂ and In₂O₃ by 0.42 eV on average (at worst 1.15 too low); and 10 loosely measured ones, most in nitrides, by 0.43 eV on average (at worst 1.15 too low). HSE06 did about as well. None was of a halogen or in HfO₂, ZrO₂ or Al₂O₃, and a measured barrier can include trapping or be along a harder direction. The search can miss a lower form or path. A second one, with other random starts and twice the effort, moved 3 of 97 barriers by over 0.1 eV. VASP, on the same structures, came within 0.02 eV of 18 r²SCAN barriers of closed-shell defects in hosts with a gap, on average, and 0.11 at worst.", "doubts": ["Some of these results are doubtful; see the notes after them."], "migration_barrier_eV": {"r2SCAN": 0.65, "HSE06": 0.74}, "r2SCAN_barrier_is_for_travel": "in all three dimensions", "directions": {"about": "These are r²SCAN's as relaxed, and those by extent count from form A. Directions and planes are in the conventional cell, and stand for their equivalents, which together may span more dimensions than one path does. All but the lowest had a lighter search, and so are upper bounds.", "r2SCAN_barriers_by_extent_of_travel_eV": {"in all three dimensions": 0.62}}, "path": {"about": "Structures and energies here are r²SCAN's as relaxed, before the final single points, and energies count from form A. A letter stands for all of a form's copies by symmetry, and a hop may be taken either way. Up to five of the lowest forms are listed, with those on the path. Other atoms than those named may lie well off their sites.", "forms": {"A": {"r2SCAN_energy_eV": 0.0, "is": "P between the sites. Nearest to the guest are 1 Cd at 2.49 Å and 2 Te at 2.55 Å."}, "B": {"r2SCAN_energy_eV": 0.36, "is": "P between the sites. Nearest to the guest are 3 Te at 2.72 to 2.75 Å and 3 Cd at 2.91 to 2.93 Å."}, "C": {"r2SCAN_energy_eV": 0.4, "is": "P 0.5 Å from a site of Te, with a displaced Te atom 2.5 Å from it. Nearest to the guest are 1 Te at 2.48 Å and 3 Cd at 2.57 to 2.61 Å."}, "D": {"r2SCAN_energy_eV": 0.42, "is": "P 0.9 Å from a site of Te, with a displaced Te atom 2.4 Å from it. Nearest to the guest are 1 Te at 2.35 Å and 2 Cd at 2.56 to 2.57 Å."}, "E": {"r2SCAN_energy_eV": 0.69, "is": "P on a site of Te, with a displaced Te atom 2.6 Å from it. Nearest to the guest are 1 Te at 2.57 Å and 4 Cd at 2.59 to 2.83 Å."}}, "hops": [{"hop": 1, "between": ["A", "B"], "largest_moves": "P by 1.3 Å", "r2SCAN_energies_along_it_eV": [0.02, 0.06, 0.23, 0.32, 0.31]}, {"hop": 2, "between": ["A", "C"], "largest_moves": "P by 2.2 Å, Te by 1.9 Å, Cd by 1.5 Å and Cd by 1.2 Å", "r2SCAN_energies_along_it_eV": [0.0, 0.39, 0.45, 0.62, 0.47, 0.46, 0.39], "is_the_highest": true}, {"hop": 3, "between": ["D", "C"], "largest_moves": "Te by 1.3 Å, Cd by 1.2 Å and P by 0.9 Å", "r2SCAN_energies_along_it_eV": [0.42, 0.5, 0.62, 0.55, 0.43, 0.42]}, {"hop": 4, "between": ["A", "A"], "largest_moves": "Cd by 1.6 Å and P by 0.7 Å", "r2SCAN_energies_along_it_eV": [0.02, 0.09, 0.37, 0.37, 0.25, 0.05, 0.02]}], "a_sequence_of_hops_that_repeats": [1, 1, 2, 3, 3, 2, 4], "at_the_highest_saddle": "Nearest to the guest are 1 Te at 2.40 Å, 1 Cd at 2.57 Å and 1 Cd at 2.92 Å."}, "other_spins_with_energies_over_this_lowest_form": [{"unpaired_electrons": 2, "lowest_form_eV": {"r2SCAN": 0.27, "HSE06": 0.37}, "top_of_its_path_eV": {"r2SCAN": 0.62, "HSE06": 0.7}}], "r2SCAN_as_relaxed_by_sites_in_the_supercell_eV": {"64": 0.63, "128": 0.62, "64, for the larger cell's form and saddle": 0.59}, "structures": {"about": "The cells are the host's r²SCAN ones. The atoms are those within 4.5 Å of the guest, in Å from it, as r²SCAN relaxed them. The saddle needn't lie beside the lowest form.", "space_group": "F-43m (216)", "conventional_cell_ang": [[6.557, 0.0, 0.0], [0.0, 6.557, 0.0], [0.0, 0.0, 6.557]], "supercell_ang": [[0.0, 13.115, 13.115], [13.115, 0.0, 13.115], [13.115, 13.115, 0.0]], "lowest_form": ["P 0.00 0.00 0.00", "Cd 2.32 -0.64 0.64", "Te -0.69 -2.32 -0.80", "Te -0.68 0.81 2.32", "Cd -2.22 -0.70 -2.62", "Cd -2.22 2.63 0.70", "Cd 1.27 2.44 -2.43", "Te 3.45 1.15 -1.14", "Te -3.79 0.93 -0.92", "Te -0.39 0.87 -4.11", "Te -0.39 4.13 -0.86"], "highest_saddle": ["P 0.00 0.00 0.00", "Te 0.31 -1.63 -1.74", "Cd 2.28 0.87 0.79", "Cd -1.15 -2.52 0.93", "Cd -1.11 0.95 -2.65", "Te -2.54 2.49 -0.78", "Te 0.74 2.55 2.56", "Te -2.62 -0.78 2.57", "Cd -0.86 4.15 0.88", "Cd -0.89 0.88 4.15", "Cd -4.20 0.80 0.81"]}, "notes_on_the_results": {"doubts": ["At the highest saddle the closed shell isn't the lowest electronic state. With opposite spins free to part, and no net moment, a single point is lower in r²SCAN by 0.11 eV; in HSE06, on r²SCAN's structure in the smaller cell, by 0.08 eV; in HSE06, at its own highest saddle in the smaller cell, by 0.08 eV. In r²SCAN a state with two unpaired electrons is 0.15 eV lower than the closed shell. The barrier as calculated is the closed shell's, and so may be too high, though another hop, which wasn't tested, could limit its fall."]}, "warnings_in_any_run_including_those_set_aside": {"cutoff_below_recommended": "The cutoff of 420 eV is below the recommended 500 eV.", "neb_end_point": "The last end point is roughly 0.005 eV above its minimum, with a residual force of 0.0312 eV/Å, so the barrier from this end point is underestimated.", "lost_moment": "An atom or the cell lost its initial magnetic moment.", "barrier_in_doubt": "The path is highest at an end point, so it has no barrier, to the accuracy of force_tolerance."}, "run_times": ["a first look at one charge, with several r²SCAN relaxations side by side, in our DFT code (65 atoms): 2,392 s on 16 vCPUs (AMD EPYC).", "a stretch of the search, which is many r²SCAN relaxations and elastic bands, in our DFT code, 13 runs (65 to 129 atoms): 5,227 to 7,530 s each on 16 vCPUs (AMD EPYC).", "r²SCAN single point, in our DFT code, 6 runs (65 atoms): 67 to 151 s each on 16 vCPUs (AMD EPYC).", "a stretch of the search, which is many r²SCAN relaxations and elastic bands, in our DFT code, 7 runs (65 to 129 atoms): 3,281 to 6,886 s each on 32 vCPUs (AMD EPYC).", "r²SCAN single point, at the higher cutoff and on the finer mesh, in our DFT code, 12 runs (129 atoms): 321 to 915 s each on 16 vCPUs (AMD EPYC).", "relaxations in r²SCAN and then in HSE06, in our DFT code (65 atoms): 843 s on 16 vCPUs (AMD EPYC).", "elastic bands in r²SCAN and then in HSE06, with their ends' relaxations, in our DFT code, 9 runs (65 atoms): 1,409 to 7,113 s each on 32 vCPUs (AMD EPYC, Intel Xeon).", "HSE06 single point, in our DFT code, 2 runs (65 atoms): 730 to 1,928 s each on 16 vCPUs (AMD EPYC).", "r²SCAN single points that test a closed shell against spin-polarised states, in our DFT code (129 atoms): 909 s on 16 vCPUs (AMD EPYC).", "r²SCAN and HSE06 single points that test a closed shell against spin-polarised states, in our DFT code, 2 runs (65 atoms): 4,263 to 4,512 s each on 16 vCPUs (AMD EPYC).", "relaxations in r²SCAN and then in HSE06, in our DFT code, 2 runs (65 atoms): 865 to 1,036 s each on 32 vCPUs (AMD EPYC)."]}